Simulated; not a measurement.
{"formula": "Mg6Au2Al", "space_group": "Immm", "property": "relaxed structure and formation energy", "method": {"name": "r²SCAN", "program": "our DFT code", "known_error": "On alloys and other crystals with few anions or none in our tests, it missed measured formation enthalpies by 0.05 eV per atom and volumes by 1.5% on average. Its competing phases and elements may have used any of our builds. Put on one zero, their energies agreed within 0.13 meV per atom in nine of ten, but about one magnetic run in fifty ended in another state."}, "notes": ["The values with spin–orbit coupling rest on a further run, with no atom moved. All the others leave it out. In our tests on six compounds, our DFT code and VASP differed by 0.01 eV per atom on average in the coupling's effect on the formation energy.", "The hull is built from a list of measured and predicted phases of these elements, in the same method. Most of those were relaxed by a learned potential and then loosely by DFT, which in a few left the potential's cell as it was.", "In our tests the cohesive energies of 22 transition metals missed by 0.4 eV per atom on average, and a compound carries its elements' errors in proportion.", "The states at the Fermi level are averaged over about 0.1 eV.", "A label such as Mg1 counts that element's sites, in the structure's order.", "The formation energy is relative to hcp Mg, fcc Au and fcc Al.", "Our list of phases has no other structure of this formula, so none was compared."], "values": {"formation_energy_eV_per_atom": -0.319, "energy_above_hull_meV_per_atom": 67, "cohesive_energy_eV_per_atom": 2.62, "band_gap_eV": 0.0, "states_at_fermi_level_per_eV_per_atom": 0.3, "unenhanced_sommerfeld_coefficient_mJ_per_K2_per_mol_of_atoms": 0.71, "density_g_per_cm3": 5.07, "volume_Å3_per_atom": 20.63, "magnetic_order": "none", "formation_energy_with_spin_orbit_eV_per_atom": -0.334, "band_gap_with_spin_orbit_eV": 0.0, "states_at_fermi_level_with_spin_orbit_per_eV_per_atom": 0.29, "dimensions_of_bonding": 3, "is_polar": false, "nearest_neighbours_Å": {"Au–Al": 2.54, "Mg–Au": 2.66, "Mg–Al": 3.01}, "neighbours": {"Mg1": "3 Au (1 at 2.66 and 2 at 2.83 Å), 1 Al at 3.08 Å and 8 Mg at 3.12 to 3.33 Å", "Mg2": "2 Au at 2.72 and 2.80 Å, 2 Al at 3.01 and 3.04 Å and 7 Mg at 3.21 to 3.27 Å", "Mg3": "3 Au (2 at 2.76 and 1 at 2.77 Å), 2 Al at 3.07 and 3.12 Å and 5 Mg (2 at 3.18, 2 at 3.21 and 1 at 3.22 Å)", "Au1": "1 Al at 2.54 Å and 8 Mg (2 at 2.72, 2 at 2.77 and 4 at 2.83 Å)", "Au2": "8 Mg (2 at 2.66, 4 at 2.76 and 2 at 2.80 Å) and 1 Au at 2.90 Å", "Al1": "2 Au at 2.54 Å (180° apart) and 8 Mg (4 at 3.04 and 4 at 3.07 Å)", "Al2": "12 Mg (4 at 3.01, 4 at 3.08 and 4 at 3.12 Å) [icosahedron]"}, "lowest_mixture_of_other_formulas": [{"formula": "Mg3Au", "space_group": "P6_3cm", "share_of_atoms": 0.889, "formation_energy_eV_per_atom": -0.434, "structure_is_from": "the Materials Project"}, {"formula": "Al", "share_of_atoms": 0.111}], "energy_above_that_mixture_meV_per_atom": 67}, "structure": {"cell": {"a": 8.441, "b": 8.65, "c": 10.174}, "sites": [["Mg", "8l", 0, 0.1924, 0.1533], ["Mg", "8m", 0.3068, 0, 0.2516], ["Mg", "8n", 0.3093, 0.3017, 0], ["Au", "4e", 0.1993, 0, 0], ["Au", "4i", 0, 0, 0.3576], ["Al", "2b", 0, 0.5, 0.5], ["Al", "2d", 0.5, 0, 0.5]], "relaxed_in": "r²SCAN", "before_relaxation": {"source": "a guess, made by putting other elements into a known structure and scaling its cell", "space_group": "Immm", "cell": {"a": 8.377, "b": 8.863, "c": 9.881}, "sites": [["Mg", "8l", 0, 0.1943, 0.1704], ["Mg", "8m", 0.2944, 0, 0.2491], ["Mg", "8n", 0.3116, 0.2901, 0], ["Au", "4e", 0.1622, 0, 0], ["Au", "4i", 0, 0, 0.3755], ["Al", "2b", 0, 0.5, 0.5], ["Al", "2d", 0.5, 0, 0.5]]}}, "notes_on_the_results": {"notes": ["DFT reaches this structure both by itself and after a learned potential has taken the relaxation's first steps. No distortion of lower symmetry was looked for, except any that an order of spins or orbitals brings, so the crystal may be unstable against one.", "No moments survive from a start with parallel spins."]}, "run_times": {"relaxation_and_ground_state": ["The learned potential PET-MAD, first guess at the structure, which DFT may not use (18 atoms): 13 s on 4 vCPUs (AMD EPYC).", "Our DFT code, r²SCAN single point, 3 runs (18 atoms): from 35 s to 62 s (both of those: 3×3×3 k-mesh, spin-polarised) on 4 vCPUs (Intel Xeon), summing to 2.2 min.", "Our DFT code, r²SCAN single point, 2 runs (18 atoms): 13 s (96 k-points, spin-polarised, light settings) and 17 s (256 k-points) on 16 vCPUs (Intel Xeon).", "Our DFT code, r²SCAN relaxation, 3 runs (18 atoms): from 16 s (45 k-points, 6 steps) to 25 s (256 k-points, 4 steps) on 16 vCPUs (Intel Xeon), summing to 63 s.", "Our DFT code, r²SCAN single point with band energies (18 atoms, 5×5×5 k-mesh, bands at 102 k-points): 22 s on 16 vCPUs (Intel Xeon).", "Our DFT code, r²SCAN single point with density of states (18 atoms, 4×4×4 k-mesh, 8×8×8 k-mesh for the density of states): 17 s on 16 vCPUs (Intel Xeon).", "Our DFT code, r²SCAN+SOC single point with density of states (18 atoms, 4×4×4 k-mesh, 8×8×8 k-mesh for the density of states): 81 s on 16 vCPUs (Intel Xeon).", "Together these used 67 vCPU-minutes."]}}